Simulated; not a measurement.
{"formula": "Na3AlF6", "space_group": "P2_1/c", "property": "infrared spectrum", "method": {"name": "r²SCAN, from the harmonic vibrations at Γ and the Born charges", "program": "dft", "known_error": "In our tests of r²SCAN on 200 measured infrared and Raman lines of 41 crystals, half of the frequencies were within 1.6% and nine in ten within 7%, soft ones worst, but no intensity was compared with a measurement."}, "notes": ["By symmetry, the optical modes are 12Ag + 12Bg, seen in Raman spectra alone; and 17Au + 16Bu, seen in infrared spectra alone.", "Only a few kinds of bond are examined in naming a mode's motion, so it may also stretch others.", "The lines are at their harmonic, transverse frequencies. Stability away from Γ wasn't calculated. Intensities are areas, averaged over directions and for a mole of the formula as it's written. A relative one has the largest as 100, and is null where symmetry forbids the line. Brackets give the direction of the field that is absorbed. Only the main shares of the kinetic energy are given.", "The remaining notes are on the crystal's structure and ground state.", "The gap of a halide in r²SCAN is typically 25 to 35% too narrow, by our tests."], "caution": "Some of these results are doubtful; see the notes after them.", "values": {"infrared_active_lines": 33, "strongest_line_cm-1": 573, "its_intensity_km_per_mol": 389, "total_intensity_km_per_mol": 2129, "highest_polar_longitudinal_frequency_cm-1": 683, "lines": [{"frequency_cm-1": 88, "symmetry": "Au (∥ b)", "relative_intensity": 1, "raman_active": false, "kinetic_energy": "F 59%, Na 27%", "motion": "shifts AlF₆ groups"}, {"frequency_cm-1": 90, "symmetry": "Ag", "relative_intensity": null, "raman_active": true, "kinetic_energy": "F 70%, Na 30%", "motion": "turns AlF₆ groups"}, {"frequency_cm-1": 93, "symmetry": "Ag", "relative_intensity": null, "raman_active": true, "kinetic_energy": "F 86%", "motion": "turns AlF₆ groups"}, {"frequency_cm-1": 93, "symmetry": "Bg", "relative_intensity": null, "raman_active": true, "kinetic_energy": "F 84%, Na 16%", "motion": "turns AlF₆ groups"}, {"frequency_cm-1": 94, "symmetry": "Bu (⊥ b)", "relative_intensity": 16, "raman_active": false, "kinetic_energy": "F 65%, Na 23%", "motion": "shifts AlF₆ groups"}, {"frequency_cm-1": 135, "symmetry": "Bg", "relative_intensity": null, "raman_active": true, "kinetic_energy": "F 86%", "motion": "turns AlF₆ groups"}, {"frequency_cm-1": 136, "symmetry": "Au (∥ b)", "relative_intensity": 3, "raman_active": false, "kinetic_energy": "Na 81%, F 16%"}, {"frequency_cm-1": 139, "symmetry": "Bg", "relative_intensity": null, "raman_active": true, "kinetic_energy": "F 86%", "motion": "turns AlF₆ groups"}, {"frequency_cm-1": 143, "symmetry": "Au (∥ b)", "relative_intensity": 0, "raman_active": false, "kinetic_energy": "F 43%, Na 42%", "motion": "shifts AlF₆ groups"}, {"frequency_cm-1": 148, "symmetry": "Ag", "relative_intensity": null, "raman_active": true, "kinetic_energy": "F 53%, Na 47%"}, {"frequency_cm-1": 158, "symmetry": "Bu (⊥ b)", "relative_intensity": 15, "raman_active": false, "kinetic_energy": "Na 75%, F 20%"}, {"frequency_cm-1": 160, "symmetry": "Bu (⊥ b)", "relative_intensity": 11, "raman_active": false, "kinetic_energy": "Na 70%, F 24%"}, {"frequency_cm-1": 165, "symmetry": "Au (∥ b)", "relative_intensity": 6, "raman_active": false, "kinetic_energy": "Na 56%, F 37%"}, {"frequency_cm-1": 171, "symmetry": "Ag", "relative_intensity": null, "raman_active": true, "kinetic_energy": "Na 64%, F 36%"}, {"frequency_cm-1": 177, "symmetry": "Bg", "relative_intensity": null, "raman_active": true, "kinetic_energy": "Na 85%, F 15%"}, {"frequency_cm-1": 179, "symmetry": "Bu (⊥ b)", "relative_intensity": 30, "raman_active": false, "kinetic_energy": "F 49%, Na 48%"}, {"frequency_cm-1": 191, "symmetry": "Au (∥ b)", "relative_intensity": 8, "raman_active": false, "kinetic_energy": "Na 55%, F 45%"}, {"frequency_cm-1": 202, "symmetry": "Au (∥ b)", "relative_intensity": 0, "raman_active": false, "kinetic_energy": "F 68%, Na 30%", "motion": "bends AlF₆ groups"}, {"frequency_cm-1": 207, "symmetry": "Ag", "relative_intensity": null, "raman_active": true, "kinetic_energy": "Na 66%, F 34%"}, {"frequency_cm-1": 214, "symmetry": "Bu (⊥ b)", "relative_intensity": 16, "raman_active": false, "kinetic_energy": "Na 69%, F 31%"}, {"frequency_cm-1": 217, "symmetry": "Bg", "relative_intensity": null, "raman_active": true, "kinetic_energy": "Na 90%"}, {"frequency_cm-1": 218, "symmetry": "Bg", "relative_intensity": null, "raman_active": true, "kinetic_energy": "Na 69%, F 31%"}, {"frequency_cm-1": 221, "symmetry": "Au (∥ b)", "relative_intensity": 13, "raman_active": false, "kinetic_energy": "Na 69%, F 25%"}, {"frequency_cm-1": 224, "symmetry": "Ag", "relative_intensity": null, "raman_active": true, "kinetic_energy": "Na 75%, F 25%"}, {"frequency_cm-1": 236, "symmetry": "Bu (⊥ b)", "relative_intensity": 9, "raman_active": false, "kinetic_energy": "Na 66%, F 32%"}, {"frequency_cm-1": 236, "symmetry": "Au (∥ b)", "relative_intensity": 3, "raman_active": false, "kinetic_energy": "F 75%, Na 22%", "motion": "bends AlF₆ groups"}, {"frequency_cm-1": 243, "symmetry": "Bu (⊥ b)", "relative_intensity": 4, "raman_active": false, "kinetic_energy": "F 53%, Na 46%"}, {"frequency_cm-1": 255, "symmetry": "Au (∥ b)", "relative_intensity": 0, "raman_active": false, "kinetic_energy": "Na 60%, F 39%"}, {"frequency_cm-1": 262, "symmetry": "Bu (⊥ b)", "relative_intensity": 17, "raman_active": false, "kinetic_energy": "F 50%, Na 48%"}, {"frequency_cm-1": 263, "symmetry": "Au (∥ b)", "relative_intensity": 8, "raman_active": false, "kinetic_energy": "Na 62%, F 37%"}, {"frequency_cm-1": 270, "symmetry": "Bu (⊥ b)", "relative_intensity": 9, "raman_active": false, "kinetic_energy": "F 69%, Na 29%", "motion": "bends AlF₆ groups"}, {"frequency_cm-1": 278, "symmetry": "Au (∥ b)", "relative_intensity": 19, "raman_active": false, "kinetic_energy": "F 59%, Na 39%"}, {"frequency_cm-1": 289, "symmetry": "Bu (⊥ b)", "relative_intensity": 4, "raman_active": false, "kinetic_energy": "F 61%, Na 39%"}, {"frequency_cm-1": 315, "symmetry": "Ag", "relative_intensity": null, "raman_active": true, "kinetic_energy": "F 96%", "motion": "bends AlF₆ groups"}, {"frequency_cm-1": 324, "symmetry": "Bg", "relative_intensity": null, "raman_active": true, "kinetic_energy": "F 95%", "motion": "bends AlF₆ groups"}, {"frequency_cm-1": 336, "symmetry": "Ag", "relative_intensity": null, "raman_active": true, "kinetic_energy": "F 100%", "motion": "bends AlF₆ groups"}, {"frequency_cm-1": 345, "symmetry": "Ag", "relative_intensity": null, "raman_active": true, "kinetic_energy": "F 100%", "motion": "bends AlF₆ groups"}, {"frequency_cm-1": 350, "symmetry": "Bg", "relative_intensity": null, "raman_active": true, "kinetic_energy": "F 98%", "motion": "bends AlF₆ groups"}, {"frequency_cm-1": 350, "symmetry": "Bg", "relative_intensity": null, "raman_active": true, "kinetic_energy": "F 98%", "motion": "bends AlF₆ groups"}, {"frequency_cm-1": 390, "symmetry": "Au (∥ b)", "relative_intensity": 12, "raman_active": false, "kinetic_energy": "F 73%, Al 23%", "motion": "bends AlF₆ groups"}, {"frequency_cm-1": 391, "symmetry": "Bu (⊥ b)", "relative_intensity": 13, "raman_active": false, "kinetic_energy": "F 73%, Al 24%", "motion": "bends AlF₆ groups"}, {"frequency_cm-1": 399, "symmetry": "Ag", "relative_intensity": null, "raman_active": true, "kinetic_energy": "F 100%", "motion": "stretches Al–F antisymmetrically"}, {"frequency_cm-1": 406, "symmetry": "Ag", "relative_intensity": null, "raman_active": true, "kinetic_energy": "F 100%", "motion": "stretches Al–F antisymmetrically"}, {"frequency_cm-1": 408, "symmetry": "Bg", "relative_intensity": null, "raman_active": true, "kinetic_energy": "F 100%", "motion": "stretches Al–F antisymmetrically"}, {"frequency_cm-1": 408, "symmetry": "Bu (⊥ b)", "relative_intensity": 11, "raman_active": false, "kinetic_energy": "F 71%, Al 23%", "motion": "bends AlF₆ groups"}, {"frequency_cm-1": 411, "symmetry": "Bu (⊥ b)", "relative_intensity": 5, "raman_active": false, "kinetic_energy": "F 70%, Al 19%", "motion": "bends AlF₆ groups"}, {"frequency_cm-1": 413, "symmetry": "Au (∥ b)", "relative_intensity": 0, "raman_active": false, "kinetic_energy": "F 76%", "motion": "bends AlF₆ groups"}, {"frequency_cm-1": 420, "symmetry": "Au (∥ b)", "relative_intensity": 0, "raman_active": false, "kinetic_energy": "F 77%", "motion": "bends AlF₆ groups"}, {"frequency_cm-1": 451, "symmetry": "Bg", "relative_intensity": null, "raman_active": true, "kinetic_energy": "F 97%", "motion": "stretches Al–F antisymmetrically"}, {"frequency_cm-1": 548, "symmetry": "Ag", "relative_intensity": null, "raman_active": true, "kinetic_energy": "F 100%", "motion": "stretches Al–F symmetrically"}, {"frequency_cm-1": 549, "symmetry": "Bg", "relative_intensity": null, "raman_active": true, "kinetic_energy": "F 99%", "motion": "stretches Al–F symmetrically"}, {"frequency_cm-1": 567, "symmetry": "Bu (⊥ b)", "relative_intensity": 62, "raman_active": false, "kinetic_energy": "Al 58%, F 42%", "motion": "stretches Al–F antisymmetrically"}, {"frequency_cm-1": 573, "symmetry": "Au (∥ b)", "relative_intensity": 100, "raman_active": false, "kinetic_energy": "Al 58%, F 41%", "motion": "stretches Al–F antisymmetrically"}, {"frequency_cm-1": 580, "symmetry": "Bu (⊥ b)", "relative_intensity": 99, "raman_active": false, "kinetic_energy": "Al 57%, F 42%", "motion": "stretches Al–F antisymmetrically"}, {"frequency_cm-1": 602, "symmetry": "Au (∥ b)", "relative_intensity": 4, "raman_active": false, "kinetic_energy": "Al 60%, F 39%", "motion": "stretches Al–F antisymmetrically"}, {"frequency_cm-1": 609, "symmetry": "Bu (⊥ b)", "relative_intensity": 45, "raman_active": false, "kinetic_energy": "Al 60%, F 39%", "motion": "stretches Al–F antisymmetrically"}, {"frequency_cm-1": 627, "symmetry": "Au (∥ b)", "relative_intensity": 2, "raman_active": false, "kinetic_energy": "Al 64%, F 35%", "motion": "stretches Al–F antisymmetrically"}]}, "structure": {"cell": {"a": 5.354, "b": 5.586, "c": 9.36, "beta": 124.57}, "sites": [["Na", "2a", 0, 0, 0], ["Na", "4e", 0.2287, 0.0583, 0.7465], ["Al", "2d", 0.5, 0, 0.5], ["F", "4e", 0.1767, 0.1748, 0.4513], ["F", "4e", 0.2687, 0.7307, 0.4333], ["F", "4e", 0.3896, 0.0479, 0.2799]], "relaxed_in": "r²SCAN", "starting_structure": "a measured one from the Crystallography Open Database"}, "ground_state": {"method": "r²SCAN", "program": "dft", "energy_above_hull_meV_per_atom": 0, "magnetic_order": "none"}, "notes_on_the_results": {"notes": ["The second strongest line, at 580 cm⁻¹, is 99% as strong as the strongest, so a small error could make them change places.", "The Born charges, as means over directions and each element's atoms, are 1.06 for Na, 2.70 for Al and −0.98 for F.", "The remaining notes are on the crystal's structure and ground state.", "Only estimates put some other structures of this formula higher, so one may still be lower. They rest partly on a stored DFT result in the DFT code's r²SCAN, and partly on structures that a learned potential relaxed, and DFT didn't."]}, "run_times": {"this_property": ["r²SCAN DFPT Γ-point phonons, permittivity and Born charges with their ground state (20 atoms, 36 k-points, further k-points of its own for the field's response): 35 s on 16 vCPUs (AMD EPYC)."]}}